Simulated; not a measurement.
{"formula": "YAl", "space_group": "Pm-3m", "property": "orbital make-up of the electronic states", "method": {"name": "r²SCAN, with Löwdin's projections of the states", "program": "our DFT code", "known_error": "In our tests on 61 crystals, our DFT code and VASP agreed within 0.05 eV on a centre and 1 point on a share nine times in ten, but another choice of orbitals often changes a share by 10 to 60% of itself, and typically moves a centre by 0.1 eV, or by 0.3 for an early metal's d and 0.7 for a metal's p."}, "notes": ["Our DFT code projects the states on free atoms' orbitals, made orthogonal by Löwdin's method, and our own script averages over energy, so counts and shares are approximate.", "A shell's centre is the mean energy of the middle 80% of its filled states, over all its element's atoms, and its marks are the means around their 10% and 90% points. Its count includes its share of the bonds, so a formally empty shell has one too.", "Energies are from the Fermi level, and states are counted down to −17 eV. A shell may have gaps between its marks, so its centre is a mean and needn't be a level. Weight in a distant band can pull a mark far out, and the centre too.", "Densities of states are of both spins, and are converged to about 5%, except beside narrow peaks and in dips. Those at the Fermi level are averaged over about 0.1 eV, so beside a steep edge they take in its tail.", "The rest of the states lies in shells that aren't named, such as most elements' outer s, or in no orbital, as between the atoms. Most metals' empty p shells aren't projected on, so their neighbours' counts and shares take in part of that weight.", "The d shell of Y is wide enough to take in part of the neighbours' states, so its weight in the filled states and at the Fermi level can be too high.", "The remaining notes are on the crystal's structure and ground state.", "A real form can lie above another if it is made at high pressure or temperature. DFT can also misrank two forms, as r²SCAN puts rutile above anatase, and hcp Co above bcc."], "structure": {"cell": {"a": 3.602}, "sites": [["Y", "1a", 0, 0, 0], ["Al", "1b", 0.5, 0.5, 0.5]], "relaxed_in": "r²SCAN", "starting_structure": "a calculated one from the Open Quantum Materials Database"}, "values": {"filled_shells": {"Y 4d": {"electrons_per_atom": 2.2, "centre_eV": -2.19, "lower_mark_eV": -5.3, "upper_mark_eV": -0.5}, "Al 3p": {"electrons_per_atom": 2.1, "centre_eV": -2.3, "lower_mark_eV": -5.1, "upper_mark_eV": -0.9}}, "states_at_the_fermi_level_per_eV_per_atom": 0.32, "mean_states_per_eV_per_atom_in_ranges_from_the_fermi_level": {"−1.5 to 0 eV": 0.52, "−0.3 to 0 eV": 0.31, "0 to 0.3 eV": 0.36, "0 to 1.5 eV": 0.96}, "shares_at_the_fermi_level_percent": {"Y 4d": 66, "Al 3p": 19, "the rest": 15}, "states_at_the_fermi_level_per_eV_per_atom_of_its_element": {"Y 4d": 0.42, "Al 3p": 0.12}}, "ground_state": {"method": "r²SCAN", "program": "our DFT code", "energy_above_hull_meV_per_atom": 41, "magnetic_order": "none"}, "notes_on_the_results": {"notes": ["Within 1.5 eV of the Fermi level the density of states, per eV and atom and averaged over about 0.1 eV, is highest (1.44) at +0.90 eV. Within 1.5 eV of the Fermi level it is lowest (0.30) at −0.05 eV.", "The remaining notes are on the crystal's structure and ground state.", "The crystal's relaxation began in space group Cmcm with 8 atoms in the primitive cell, and ended within 0.03 Å of the higher symmetry of space group Pm-3m.", "The crystal lies 41 meV per atom above another structure of this formula, one built by analogy with a form of TbAl, in space group Pbcm."]}, "run_times": {"this_property": ["Our DFT code, r²SCAN single point with density of states (2 atoms, 10×10×10 k-mesh, 18×18×18 k-mesh for the density of states): 5 s on 4 vCPUs (Intel Xeon)."]}}